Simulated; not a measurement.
{"formula": "C11H11NO3S", "space_group": "P-1", "property": "electric field gradients and quadrupole couplings", "method": {"name": "r²SCAN+rVV10", "program": "dft", "known_error": "In our tests on 74 crystals, 83 quadrupole couplings of various elements lay typically 10% from the measured ones, and within 25% four times in five, though small ones can be far off."}, "notes": ["The gradients are for atoms at rest. Vzz is the tensor's principal value of largest size. A coupling is the size of eQVzz/h, for the isotope's tabulated quadrupole moment Q (Stone, IAEA, INDC(NDS)-0833, 2021). A site's number counts its element's sites in the structure's order.", "Our tests had no ²H, and no ¹⁴N in a molecule. Where water or a CH₃, NH₃ or NH₄ group turns, a measured coupling is an average, and can be far smaller.", "The remaining notes are on the crystal's structure and ground state.", "In a crystal of molecules, the gap in r²SCAN+rVV10 was typically 35 to 45% narrower than by G₀W₀ in our tests."], "caution": "Some of these results are doubtful; see the notes after them.", "structure": {"cell": {"a": 7.151, "b": 7.211, "c": 10.277, "alpha": 84.33, "beta": 84.67, "gamma": 70.12}, "sites": [["C", "2i", 0.0445, 0.1792, 0.0911], ["C", "2i", 0.0559, 0.3042, 0.8277], ["C", "2i", 0.1243, 0.6335, 0.0984], ["C", "2i", 0.1286, 0.697, 0.9667], ["C", "2i", 0.1701, 0.0011, 0.3035], ["C", "2i", 0.1814, 0.7963, 0.7266], ["C", "2i", 0.1839, 0.2662, 0.4423], ["C", "2i", 0.2246, 0.1173, 0.0168], ["C", "2i", 0.2282, 0.181, 0.8847], ["C", "2i", 0.2995, 0.111, 0.346], ["C", "2i", 0.3129, 0.3783, 0.4753], ["H", "2i", 0.0631, 0.3515, 0.7247], ["H", "2i", 0.0513, 0.3691, 0.3976], ["H", "2i", 0.1002, 0.9426, 0.3889], ["H", "2i", 0.1396, 0.1928, 0.5316], ["H", "2i", 0.258, 0.5387, 0.1433], ["H", "2i", 0.259, 0.8765, 0.2471], ["H", "2i", 0.358, 0.0195, 0.0607], ["H", "2i", 0.3662, 0.135, 0.8241], ["H", "2i", 0.357, 0.1825, 0.2603], ["H", "2i", 0.4272, 0.0028, 0.3922], ["H", "2i", 0.4439, 0.5618, 0.4019], ["O", "2i", 0.2425, 0.8253, 0.6145], ["O", "2i", 0.3392, 0.5045, 0.3805], ["O", "2i", 0.3902, 0.3497, 0.5809], ["N", "2i", 0.0119, 0.1285, 0.2228], ["S", "2i", 0.3319, 0.6462, 0.853]], "relaxed_in": "r²SCAN+rVV10", "starting_structure": "a measured one from the Crystallography Open Database"}, "values": {"sites": {"C1": {"Vzz_1e21_V_per_m2": -2.49, "asymmetry": 0.07}, "C2": {"Vzz_1e21_V_per_m2": 2.51, "asymmetry": 0.1}, "C3": {"Vzz_1e21_V_per_m2": 2.57, "asymmetry": 0.29}, "C4": {"Vzz_1e21_V_per_m2": -2.18, "asymmetry": 0.3}, "C5": {"Vzz_1e21_V_per_m2": 3.57, "asymmetry": 0.31}, "C6": {"Vzz_1e21_V_per_m2": -1.94, "asymmetry": 0.92}, "C7": {"Vzz_1e21_V_per_m2": -0.96, "asymmetry": 0.62}, "C8": {"Vzz_1e21_V_per_m2": 1.9, "asymmetry": 0.42}, "C9": {"Vzz_1e21_V_per_m2": 2.77, "asymmetry": 0.13}, "C10": {"Vzz_1e21_V_per_m2": 1.22, "asymmetry": 0.94}, "C11": {"Vzz_1e21_V_per_m2": 4.1, "asymmetry": 0.81}, "H1": {"Vzz_1e21_V_per_m2": 2.96, "asymmetry": 0.06, "isotope": "2H", "quadrupole_coupling_size_MHz": 0.205, "highest_NQR_line_MHz": 0.157}, "H2": {"Vzz_1e21_V_per_m2": 2.74, "asymmetry": 0.03, "isotope": "2H", "quadrupole_coupling_size_MHz": 0.19, "highest_NQR_line_MHz": 0.143}, "H3": {"Vzz_1e21_V_per_m2": 2.7, "asymmetry": 0.05, "isotope": "2H", "quadrupole_coupling_size_MHz": 0.186, "highest_NQR_line_MHz": 0.142}, "H4": {"Vzz_1e21_V_per_m2": 2.74, "asymmetry": 0.03, "isotope": "2H", "quadrupole_coupling_size_MHz": 0.19, "highest_NQR_line_MHz": 0.144}, "H5": {"Vzz_1e21_V_per_m2": 2.89, "asymmetry": 0.06, "isotope": "2H", "quadrupole_coupling_size_MHz": 0.2, "highest_NQR_line_MHz": 0.153}, "H6": {"Vzz_1e21_V_per_m2": 2.7, "asymmetry": 0.06, "isotope": "2H", "quadrupole_coupling_size_MHz": 0.186, "highest_NQR_line_MHz": 0.143}, "H7": {"Vzz_1e21_V_per_m2": 2.94, "asymmetry": 0.09, "isotope": "2H", "quadrupole_coupling_size_MHz": 0.203, "highest_NQR_line_MHz": 0.157}, "H8": {"Vzz_1e21_V_per_m2": 2.92, "asymmetry": 0.07, "isotope": "2H", "quadrupole_coupling_size_MHz": 0.201, "highest_NQR_line_MHz": 0.154}, "H9": {"Vzz_1e21_V_per_m2": 2.7, "asymmetry": 0.04, "isotope": "2H", "quadrupole_coupling_size_MHz": 0.187, "highest_NQR_line_MHz": 0.142}, "H10": {"Vzz_1e21_V_per_m2": 2.7, "asymmetry": 0.04, "isotope": "2H", "quadrupole_coupling_size_MHz": 0.187, "highest_NQR_line_MHz": 0.142}, "H11": {"Vzz_1e21_V_per_m2": 2.11, "asymmetry": 0.19, "isotope": "2H", "quadrupole_coupling_size_MHz": 0.146, "highest_NQR_line_MHz": 0.116}, "O1": {"Vzz_1e21_V_per_m2": -12.2, "asymmetry": 0.52, "isotope": "17O", "quadrupole_coupling_size_MHz": 7.52, "highest_NQR_line_MHz": 2.15}, "O2": {"Vzz_1e21_V_per_m2": 12.1, "asymmetry": 0.18, "isotope": "17O", "quadrupole_coupling_size_MHz": 7.52, "highest_NQR_line_MHz": 2.24}, "O3": {"Vzz_1e21_V_per_m2": -13.2, "asymmetry": 0.32, "isotope": "17O", "quadrupole_coupling_size_MHz": 8.15, "highest_NQR_line_MHz": 2.4}, "N": {"Vzz_1e21_V_per_m2": -7.72, "asymmetry": 0.06, "Vzz_axis": "at 90° to its shortest bond (to C)", "isotope": "14N", "quadrupole_coupling_size_MHz": 3.81, "highest_NQR_line_MHz": 2.91}, "S": {"Vzz_1e21_V_per_m2": -18.4, "asymmetry": 0.93, "isotope": "33S", "quadrupole_coupling_size_MHz": 30.8, "highest_NQR_line_MHz": 17.5}}}, "ground_state": {"method": "r²SCAN+rVV10", "program": "dft", "energy_above_hull_meV_per_atom": 155, "magnetic_order": "none"}, "notes_on_the_results": {"notes": ["By Löwdin's projections, N's p orbital along the axis of Vzz holds 1.54 electrons, and the two across it 1.18 each on average. These counts move charge from anions to cations, so they compare only between sites with like neighbours, and to about 0.03 electron. In our tests such counts followed large changes of a gradient, but not always those of about 10%.", "Where the asymmetry is near 1, Vzz's sign and axis say little.", "The remaining notes are on the crystal's structure and ground state.", "Its volume ends 7% smaller than in the measured structure from which it began. The calculation leaves out thermal and zero-point expansion."]}, "run_times": {"this_property": ["r²SCAN+rVV10 single point with electric field gradients (54 atoms, 90 k-points): 23 s on 16 vCPUs (AMD EPYC).", "r²SCAN+rVV10 single point (54 atoms, 90 k-points): 28 s on 16 vCPUs (AMD EPYC).", "Together these used 14 vCPU-minutes."]}}